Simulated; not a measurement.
{"formula": "Hf6CoZn2", "space_group": "P-62m", "property": "electric field gradients and quadrupole couplings", "method": {"name": "r²SCAN", "program": "dft", "known_error": "In our tests on 74 crystals, none a known magnet or with a U, 83 quadrupole couplings lay typically 10% from the measured ones, but small ones can be far off, and in four salts with nearly degenerate d orbitals Fe's Mössbauer splittings were mostly 1.6 to 3 times too large."}, "notes": ["The gradients are for atoms at rest. Vzz is the tensor's principal value of largest size. A coupling is the size of eQVzz/h, for the isotope's tabulated quadrupole moment Q (Stone, IAEA, INDC(NDS)-0833, 2021). A site's number counts its element's sites in the structure's order.", "Spin–orbit coupling is left out, which can move the gradients at and beside Hf. In our tests it moved some heavy elements' by next to nothing, and Bi's in Bi₂Se₃ by over half.", "The gradients are those of the magnetic state, whose order, uneven filling of the orbitals or slight distortion can give a site a gradient or an asymmetry that the structure's symmetry forbids. Where it makes a site's atoms differ, the largest is given. An NQR line leaves out the hyperfine field of that order, which would split it.", "The remaining notes are on the crystal's structure and ground state.", "r²SCAN puts the magnetic metals Cr, Fe and Co too low in energy beside many of their compounds, so one that has been made can seem unstable, most of all where that element is among its competing phases."], "caution": "Some of these results are doubtful; see the notes after them.", "structure": {"cell": {"a": 7.782, "c": 3.261}, "sites": [["Hf", "3f", 0.3994, 0, 0], ["Hf", "3g", 0.751, 0, 0.5], ["Co", "1a", 0, 0, 0], ["Zn", "2d", "1/3", "2/3", 0.5]], "relaxed_in": "r²SCAN", "starting_structure": "a calculated one from the Alexandria database"}, "values": {"sites": {"Hf1": {"Vzz_1e21_V_per_m2": -19.5, "asymmetry": 0.53, "isotope": "177Hf", "quadrupole_coupling_size_MHz": 1588, "highest_NQR_line_MHz": 330}, "Hf2": {"Vzz_1e21_V_per_m2": 7.37, "asymmetry": 0.86, "isotope": "177Hf", "quadrupole_coupling_size_MHz": 601, "highest_NQR_line_MHz": 119}, "Co": {"Vzz_1e21_V_per_m2": 10.1, "asymmetry": 0.0, "Vzz_axis": "along c", "isotope": "59Co", "quadrupole_coupling_size_MHz": 102, "highest_NQR_line_MHz": 21.9}, "Zn": {"Vzz_1e21_V_per_m2": 7.0, "asymmetry": 0.0, "isotope": "67Zn", "quadrupole_coupling_size_MHz": 20.7, "highest_NQR_line_MHz": 6.2}}}, "ground_state": {"method": "r²SCAN", "program": "dft", "energy_above_hull_meV_per_atom": 55, "magnetic_order": "ferromagnetic", "kind_of_order_is_decided_in_this_method": false}, "notes_on_the_results": {"notes": ["By Löwdin's projections, Co's d orbitals hold 7.91 electrons, and dxy + dx²−y² − (dxz + dyz)/2 − dz² is +0.03, with z along the axis of Vzz. These counts move charge from anions to cations, so they compare only between sites with like neighbours, and to about 0.03 electron. A positive imbalance makes Vzz more positive, but uneven p orbitals, which aren't counted, often outweigh it.", "At Hf1, Hf2 and Zn, a coarser mesh of k-points may change the gradient by up to a quarter, or by 0.04 × 10²¹ V/m² where it is small.", "Where the asymmetry is near 1, Vzz's sign and axis say little.", "The remaining notes are on the crystal's structure and ground state.", "The magnetic order is undecided, since a rougher run with opposed spins, which are slight within the atomic spheres, ended near or below parallel spins and wasn't followed up. DFT often gives a metal weak moments that the real one lacks, so this one's may not be real."]}, "run_times": {"this_property": ["r²SCAN single point with electric field gradients, 2 runs (9 atoms, spin-polarised): 1.7 min (1,280 k-points) and 3.4 min (3,025 k-points) on 16 vCPUs (AMD EPYC).", "r²SCAN single point (9 atoms, 735 k-points, spin-polarised): 3.7 min on 4 vCPUs (AMD EPYC).", "Together these used 96 vCPU-minutes."]}}